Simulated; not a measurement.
{"formula": "C19H16F4O", "space_group": "P-1", "property": "electric field gradients and quadrupole couplings", "method": {"name": "r²SCAN+rVV10", "program": "dft", "known_error": "In our tests on 74 crystals, 83 quadrupole couplings of various elements lay typically 10% from the measured ones, and within 25% four times in five, though small ones can be far off."}, "notes": ["The gradients are for atoms at rest. Vzz is the tensor's principal value of largest size. A coupling is the size of eQVzz/h, for the isotope's tabulated quadrupole moment Q (Stone, IAEA, INDC(NDS)-0833, 2021). A site's number counts its element's sites in the structure's order.", "Our tests had no ²H. Where water or a CH₃, NH₃ or NH₄ group turns, a measured coupling is an average, and can be far smaller.", "The remaining notes are on the crystal's structure and ground state.", "In a crystal of molecules, the gap in r²SCAN+rVV10 was typically 35 to 45% narrower than by G₀W₀ in our tests."], "caution": "Some of these results are doubtful; see the notes after them.", "values": {"sites": {"C1": {"Vzz_1e21_V_per_m2": 2.73, "asymmetry": 0.25}, "C2": {"Vzz_1e21_V_per_m2": -1.99, "asymmetry": 0.96}, "C3": {"Vzz_1e21_V_per_m2": -2.32, "asymmetry": 0.25}, "C4": {"Vzz_1e21_V_per_m2": 3.06, "asymmetry": 0.1}, "C5": {"Vzz_1e21_V_per_m2": 2.9, "asymmetry": 0.27}, "C6": {"Vzz_1e21_V_per_m2": -1.59, "asymmetry": 0.21}, "C7": {"Vzz_1e21_V_per_m2": 3.21, "asymmetry": 0.04}, "C8": {"Vzz_1e21_V_per_m2": 3.97, "asymmetry": 0.65}, "C9": {"Vzz_1e21_V_per_m2": 3.3, "asymmetry": 0.03}, "C10": {"Vzz_1e21_V_per_m2": -0.53, "asymmetry": 0.5}, "C11": {"Vzz_1e21_V_per_m2": 0.38, "asymmetry": 0.24}, "C12": {"Vzz_1e21_V_per_m2": 4.55, "asymmetry": 0.18}, "C13": {"Vzz_1e21_V_per_m2": -0.58, "asymmetry": 0.58}, "C14": {"Vzz_1e21_V_per_m2": 4.03, "asymmetry": 0.66}, "C15": {"Vzz_1e21_V_per_m2": -2.3, "asymmetry": 0.52}, "C16": {"Vzz_1e21_V_per_m2": 0.45, "asymmetry": 0.98}, "C17": {"Vzz_1e21_V_per_m2": 0.65, "asymmetry": 0.83}, "C18": {"Vzz_1e21_V_per_m2": 4.53, "asymmetry": 0.28}, "C19": {"Vzz_1e21_V_per_m2": 5.36, "asymmetry": 0.06}, "H1": {"Vzz_1e21_V_per_m2": 2.86, "asymmetry": 0.06, "isotope": "2H", "quadrupole_coupling_size_MHz": 0.198, "highest_NQR_line_MHz": 0.151}, "H2": {"Vzz_1e21_V_per_m2": 2.88, "asymmetry": 0.06, "isotope": "2H", "quadrupole_coupling_size_MHz": 0.199, "highest_NQR_line_MHz": 0.152}, "H3": {"Vzz_1e21_V_per_m2": 2.87, "asymmetry": 0.07, "isotope": "2H", "quadrupole_coupling_size_MHz": 0.199, "highest_NQR_line_MHz": 0.152}, "H4": {"Vzz_1e21_V_per_m2": 2.72, "asymmetry": 0.03, "isotope": "2H", "quadrupole_coupling_size_MHz": 0.188, "highest_NQR_line_MHz": 0.142}, "H5": {"Vzz_1e21_V_per_m2": 2.81, "asymmetry": 0.03, "isotope": "2H", "quadrupole_coupling_size_MHz": 0.194, "highest_NQR_line_MHz": 0.147}, "H6": {"Vzz_1e21_V_per_m2": 2.9, "asymmetry": 0.06, "isotope": "2H", "quadrupole_coupling_size_MHz": 0.2, "highest_NQR_line_MHz": 0.153}, "H7": {"Vzz_1e21_V_per_m2": 2.8, "asymmetry": 0.02, "isotope": "2H", "quadrupole_coupling_size_MHz": 0.194, "highest_NQR_line_MHz": 0.146}, "H8": {"Vzz_1e21_V_per_m2": 2.82, "asymmetry": 0.06, "isotope": "2H", "quadrupole_coupling_size_MHz": 0.195, "highest_NQR_line_MHz": 0.149}, "H9": {"Vzz_1e21_V_per_m2": 2.72, "asymmetry": 0.02, "isotope": "2H", "quadrupole_coupling_size_MHz": 0.188, "highest_NQR_line_MHz": 0.142}, "H10": {"Vzz_1e21_V_per_m2": 2.79, "asymmetry": 0.03, "isotope": "2H", "quadrupole_coupling_size_MHz": 0.193, "highest_NQR_line_MHz": 0.146}, "H11": {"Vzz_1e21_V_per_m2": 2.67, "asymmetry": 0.08, "isotope": "2H", "quadrupole_coupling_size_MHz": 0.185, "highest_NQR_line_MHz": 0.142}, "H12": {"Vzz_1e21_V_per_m2": 2.8, "asymmetry": 0.04, "isotope": "2H", "quadrupole_coupling_size_MHz": 0.194, "highest_NQR_line_MHz": 0.147}, "H13": {"Vzz_1e21_V_per_m2": 2.72, "asymmetry": 0.02, "isotope": "2H", "quadrupole_coupling_size_MHz": 0.188, "highest_NQR_line_MHz": 0.142}, "H14": {"Vzz_1e21_V_per_m2": 2.68, "asymmetry": 0.03, "isotope": "2H", "quadrupole_coupling_size_MHz": 0.186, "highest_NQR_line_MHz": 0.141}, "H15": {"Vzz_1e21_V_per_m2": 2.72, "asymmetry": 0.02, "isotope": "2H", "quadrupole_coupling_size_MHz": 0.188, "highest_NQR_line_MHz": 0.142}, "H16": {"Vzz_1e21_V_per_m2": 2.66, "asymmetry": 0.08, "isotope": "2H", "quadrupole_coupling_size_MHz": 0.184, "highest_NQR_line_MHz": 0.141}, "O": {"Vzz_1e21_V_per_m2": 17.9, "asymmetry": 0.56, "Vzz_axis": "at 25° to its shortest bond (to C)", "isotope": "17O", "quadrupole_coupling_size_MHz": 11.1, "highest_NQR_line_MHz": 3.14}, "F1": {"Vzz_1e21_V_per_m2": 28.5, "asymmetry": 0.16}, "F2": {"Vzz_1e21_V_per_m2": 29.1, "asymmetry": 0.1}, "F3": {"Vzz_1e21_V_per_m2": 28.5, "asymmetry": 0.17}, "F4": {"Vzz_1e21_V_per_m2": 28.9, "asymmetry": 0.13}}}, "structure": {"cell": {"a": 8.32, "b": 10.146, "c": 10.323, "alpha": 64.17, "beta": 76.81, "gamma": 86.6}, "sites": [["C", "2i", 0.0181, 0.0318, 0.1479], ["C", "2i", 0.0125, 0.0611, 0.7], ["C", "2i", 0.0683, 0.8058, 0.3549], ["C", "2i", 0.0599, 0.8364, 0.903], ["C", "2i", 0.123, 0.019, 0.6011], ["C", "2i", 0.1386, 0.6927, 0.4064], ["C", "2i", 0.1661, 0.7943, 0.8036], ["C", "2i", 0.1895, 0.462, 0.6097], ["C", "2i", 0.1975, 0.8858, 0.6529], ["C", "2i", 0.2224, 0.5626, 0.4606], ["C", "2i", 0.2578, 0.4268, 0.0339], ["C", "2i", 0.2726, 0.3335, 0.6623], ["C", "2i", 0.2793, 0.2886, 0.1681], ["C", "2i", 0.3471, 0.526, 0.3664], ["C", "2i", 0.3956, 0.2975, 0.5671], ["C", "2i", 0.4047, 0.1863, 0.1327], ["C", "2i", 0.4154, 0.0511, 0.2738], ["C", "2i", 0.4307, 0.3992, 0.4178], ["C", "2i", 0.4712, 0.063, 0.7472], ["H", "2i", 0.036, 0.7653, 0.0205], ["H", "2i", 0.1031, -0.0005, 0.0715], ["H", "2i", 0.1468, 0.0916, 0.4841], ["H", "2i", 0.1598, 0.2285, 0.2247], ["H", "2i", 0.1656, 0.4945, 0.0664], ["H", "2i", 0.2243, 0.6903, 0.8433], ["H", "2i", 0.2168, 0.4006, 0.9542], ["H", "2i", 0.2806, 0.853, 0.576], ["H", "2i", 0.2919, 0.9987, 0.3288], ["H", "2i", 0.3168, 0.3185, 0.2471], ["H", "2i", 0.3428, 0.0218, 0.7936], ["H", "2i", 0.3739, 0.4921, 0.9773], ["H", "2i", 0.3673, 0.1546, 0.0545], ["H", "2i", 0.4562, 0.0841, 0.3496], ["H", "2i", 0.4739, 0.7563, 0.9224], ["H", "2i", 0.4895, 0.8927, 0.1848], ["O", "2i", 0.4864, 0.1796, 0.5988], ["F", "2i", 0.0726, 0.4888, 0.7064], ["F", "2i", 0.2306, 0.2441, 0.8073], ["F", "2i", 0.3893, 0.6178, 0.223], ["F", "2i", 0.4481, 0.6283, 0.6762]], "relaxed_in": "r²SCAN+rVV10", "starting_structure": "a measured one from the Crystallography Open Database"}, "ground_state": {"method": "r²SCAN+rVV10", "program": "dft", "energy_above_hull_meV_per_atom": 277, "magnetic_order": "none"}, "notes_on_the_results": {"notes": ["By Löwdin's projections, O's p orbital along the axis of Vzz holds 1.25 electrons, and the two across it 1.73 each on average. These counts move charge from anions to cations, so they compare only between sites with like neighbours, and to about 0.03 electron. In our tests such counts followed large changes of a gradient, but not always those of about 10%.", "Where the asymmetry is near 1, Vzz's sign and axis say little.", "The remaining notes are on the crystal's structure and ground state.", "Its volume ends 7% smaller than in the measured structure from which it began. The calculation leaves out thermal and zero-point expansion."]}, "run_times": {"this_property": ["r²SCAN+rVV10 single point with electric field gradients (80 atoms, 60 k-points): 52 s on 16 vCPUs (Intel Xeon).", "r²SCAN+rVV10 single point (80 atoms, 60 k-points): 1.7 min on 16 vCPUs (Intel Xeon).", "Together these used 41 vCPU-minutes."]}}